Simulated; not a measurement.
{"material": "Ti on CdSe(0001)", "family": "semiconductors under one contact", "design": {"semiconductor": "CdSe", "face": "(0001)", "contact": "Ti"}, "name": "Ti on CdSe(0001)", "semiconductor": "CdSe", "semiconductor_face": "(0001)", "contact": "Ti", "contact_structure": "hcp", "contact_space_group": "P6_3/mmc", "spin": "none, so any magnetic order is left out", "terminating_element": null, "segregated_element": null, "method": "Periodic cells of alternating semiconductor and contact, each with two interfaces and its own orientation of the contact, which takes the strain. The learned potential PET-MAD chose each cell's endings and arrangement. Our DFT code then relaxed all but the semiconductor's middle in r²SCAN (PAW, 480 eV). A barrier joins r²SCAN's Fermi level to the bulk's HSE06 band edges through the electrostatic potential in that middle, with spin–orbit coupling in the valence edge. It is the named face's, and the interface energy is the mean of that face's and the opposite one's. The interface energy is against the bulk semiconductor and the strained contact, whose strain energy is the learned potential's, at the chemical potentials given, which are in the middle of any range that is left free, and against the pure element for any added atoms. That with no reservoir has each cell at the potentials that favour it least, of those that the two crystals allow. A relaxation has settled once its forces are under 0.12 eV/Å and the next step promises under 0.03 eV, or once they are under 0.35 eV/Å and two steps have gained under 0.03 eV.", "check_against_measurements": {"summary": "The calculated electron barriers were compared with 84 published values, for cleanly laid metals and a few silicides on 16 semiconductors, and their difference between two semiconductors under one contact was 0.42 eV off (root mean square), or 0.38 eV without two partly finished cases. Diamond, SiC, GaN and ZnO were then set aside, as their barriers had been 0.6 to 1.2 eV off in separate checks of changing the contact, and on the other eleven it was 0.30 eV off, against 0.58 eV for predicting none, with barriers that were 0.16 eV too low on average, and nearly 0.4 eV on ZnS, ZnTe and CdTe. The difference between two contacts on one III–V crystal was worse than predicting none, and so was that between two nitrides or other such compounds on Si or Ge. On Ge, counting a later comparison, six of the seven contacts that were calculated under 0.35 eV measure 0.49 to 0.60. The ordered alloys, InAs, GaSb, AlSb, AlP, BP, BAs, BeTe, CdSe, the polar faces of CdS, compound contacts on any of these but Si and Ge, hole barriers, interface energies and the effect of changing the face are unchecked.", "properties": {"electron barrier": {"bar": "missed, with an error in a change of 0.42 eV, against a bar of 0.40 and 1.50 for predicting no change, once two partly finished cases are counted", "least_change_taken_as_resolved": "0.45 eV"}}, "failed": {"a barrier's change between two contacts on one III–V crystal": "an error in a change of 0.22 eV, against a bar of 0.40 and 0.17 for predicting no change", "a barrier's change between two nitrides or other such compounds on Si or Ge": "an error in a change of 0.36 eV, against a bar of 0.40 and 0.26 for predicting no change"}}, "notes": ["on this polar face the barrier is rough, as the potential's slope in the semiconductor's middle is followed in a straight line to the face", "every interface is clean and at 0 K; the search lets the outer 3 to 4 Å of each crystal mix, which for a reactive metal can take up most or all of the contact, as that may be only 11 Å thick", "the search is short and can miss the lowest arrangement, and the barriers have no image lowering or band bending", "the k-mesh is shifted to leave out the zone's centre, so states at a band's very edge aren't sampled; a negative barrier means that the Fermi level lies in the band, and its size is rough", "VASP supplied the band edges' small steps from the k-mesh to the true extrema, and the spin–orbit shift", "the search could add or remove outer atoms, so the element that meets the contact needn't be the one that usually ends this face"], "caution": "Some of these results are doubtful; see the notes after them.", "electron_barrier_eV": -0.52, "hole_barrier_eV": 1.93, "hse06_band_gap_eV": 1.41, "interface_energy_J_per_m2": -0.97, "interface_energy_with_no_reservoir_J_per_m2": -0.16, "values_are": "means over the cells", "cells_without_a_result": 0, "barrier_standard_error_eV": 0.1, "barrier_standard_error_is": "from the 0.14 eV by which such a contact's cells usually scatter", "chemical_potentials_against_the_elements_eV": {"Cd": -0.76, "Se": -0.76, "Ti": 0.0}, "cells": [{"contact_face": "(0001)", "contact_strains_percent": [-3.1, -3.1], "area_angstrom2": 49.1, "formula": "Cd21Se28Ti46", "electron_barrier_eV": -0.6, "hole_barrier_eV": 2.01, "interface_energy_J_per_m2": -1.12, "rough_electron_barrier_at_the_opposite_face_eV": 0.13, "depth_of_the_deepest_atom_whose_bonding_differs_from_the_bulks_angstrom": 3.8, "k_mesh": [4, 4, 1], "largest_force_eV_per_angstrom": 0.109, "relaxation_settled": true, "thickest_mixed_layer_angstrom": 2.3, "contact_atoms": 46, "contact_atoms_over_3.6_angstrom_from_the_semiconductors": 23, "structure_from_the_learned_potential": {"lattice_angstrom": [[0.0, 7.528, 0.0], [-6.519, -3.764, 0.0], [-3.179, -0.662, 43.752]], "species": ["Ti", "Ti", "Ti", "Ti", "Ti", "Ti", "Ti", "Se", "Ti", "Ti", "Se", "Ti", "Ti", "Ti", "Se", "Ti", "Se", "Se", "Cd", "Cd", "Cd", "Se", "Se", "Se", "Cd", "Cd", "Cd", "Se", "Se", "Se", "Cd", "Cd", "Cd", "Se", "Se", "Se", "Cd", "Cd", "Cd", "Se", "Se", "Se", "Cd", "Cd", "Cd", "Se", "Se", "Se", "Cd", "Cd", "Cd", "Se", "Se", "Se", "Cd", "Cd", "Cd", "Se", "Se", "Se", "Ti", "Ti", "Ti", "Ti", "Ti", "Se", "Se", "Ti", "Ti", "Ti", "Ti", "Ti", "Ti", "Ti", "Ti", "Ti", "Ti", "Ti", "Ti", "Ti", "Ti", "Ti", "Ti", "Ti", "Ti", "Ti", "Ti", "Ti", "Ti", "Ti", "Ti", "Ti", "Ti", "Ti", "Ti"], "cartesian_positions_angstrom": [[-5.229, -2.775, -18.495], [-3.269, -0.595, -18.435], [-6.109, -0.016, -18.343], [-2.429, 4.243, -18.312], [-4.14, 1.967, -18.27], [-0.442, 6.457, -17.933], [-1.328, 1.696, -17.822], [-2.416, 5.82, -16.214], [-4.151, 3.703, -16.155], [-4.906, -1.12, -16.144], [-5.538, 1.47, -16.044], [-1.129, 3.539, -15.672], [-2.912, 0.904, -15.565], [-0.186, 0.552, -15.356], [-2.968, 3.038, -14.014], [-3.701, -2.035, -13.949], [-6.082, -1.252, -13.836], [-2.064, -0.186, -13.27], [-4.563, 0.752, -12.01], [-6.162, 2.976, -12.026], [-3.608, 4.709, -11.277], [0.023, -0.014, -9.39], [-4.292, -0.023, -9.392], [-2.169, 3.744, -9.259], [-6.45, -1.275, -8.428], [-2.11, 6.267, -8.384], [-4.355, 2.465, -8.381], [-6.519, -1.255, -5.757], [-2.173, 6.273, -5.757], [-4.346, 2.509, -5.757], [-4.346, 0.0, -4.877], [0.0, 0.0, -4.877], [-2.173, 3.764, -4.877], [-4.346, 0.0, -2.212], [0.0, 0.0, -2.212], [-2.173, 3.764, -2.212], [-6.519, -1.255, -1.332], [-2.173, 6.273, -1.332], [-4.346, 2.509, -1.332], [-6.519, -1.255, 1.332], [-2.173, 6.273, 1.332], [-4.346, 2.509, 1.332], [-4.346, 0.0, 2.212], [0.0, 0.0, 2.212], [-2.173, 3.764, 2.212], [-4.346, 0.0, 4.877], [0.0, 0.0, 4.877], [-2.173, 3.764, 4.877], [-6.519, -1.255, 5.757], [-2.173, 6.273, 5.757], [-4.346, 2.509, 5.757], [-6.628, -1.199, 8.39], [-2.234, 6.362, 8.411], [-4.354, 2.464, 8.587], [-4.468, -0.073, 9.4], [-2.269, 3.904, 9.348], [-0.014, 0.056, 9.026], [-4.332, -1.81, 11.529], [-1.024, 4.007, 11.696], [-1.247, 0.08, 12.48], [-3.774, 0.088, 13.145], [0.135, 5.585, 13.385], [-5.594, -2.764, 13.563], [-1.563, 2.401, 13.632], [-2.646, 5.062, 13.422], [-4.063, 2.684, 13.689], [-5.834, -0.433, 14.428], [-1.667, -0.167, 15.135], [-0.837, 4.834, 15.881], [-5.632, 3.368, 16.024], [-2.881, 3.343, 16.011], [-4.225, 0.989, 15.861], [-3.933, 5.878, 15.783], [-6.994, -1.729, 16.289], [-2.902, 1.481, 18.249], [-3.967, 4.198, 18.331], [-5.763, 1.922, 18.325], [-1.216, 3.595, 18.447], [-4.925, -0.685, 18.356], [-0.178, 0.782, 18.585], [-2.082, 6.385, 17.934], [-4.61, 0.863, 20.746], [-5.449, 3.52, 20.805], [-0.862, 5.276, 20.638], [-2.744, 3.033, 20.74], [-6.406, -1.248, 20.758], [-1.852, 0.332, 20.661], [-3.639, 5.708, 20.706], [-3.081, 1.476, 23.075], [-4.008, 4.215, 23.193], [-5.803, 1.897, 23.184], [-1.165, 3.58, 23.043], [-4.773, -0.671, 23.303], [-0.261, 0.872, 23.04], [-2.078, 6.184, 23.11]]}, "structure_relaxed_in_r2scan": {"lattice_angstrom": [[0.0, 7.528, 0.0], [-6.519, -3.764, 0.0], [-3.139, -0.642, 43.738]], "species": ["Ti", "Ti", "Ti", "Ti", "Ti", "Ti", "Ti", "Se", "Ti", "Ti", "Se", "Ti", "Ti", "Ti", "Se", "Ti", "Se", "Se", "Cd", "Cd", "Cd", "Se", "Se", "Se", "Cd", "Cd", "Cd", "Se", "Se", "Se", "Cd", "Cd", "Cd", "Se", "Se", "Se", "Cd", "Cd", "Cd", "Se", "Se", "Se", "Cd", "Cd", "Cd", "Se", "Se", "Se", "Cd", "Cd", "Cd", "Se", "Se", "Se", "Cd", "Cd", "Cd", "Se", "Se", "Se", "Ti", "Ti", "Ti", "Ti", "Ti", "Se", "Se", "Ti", "Ti", "Ti", "Ti", "Ti", "Ti", "Ti", "Ti", "Ti", "Ti", "Ti", "Ti", "Ti", "Ti", "Ti", "Ti", "Ti", "Ti", "Ti", "Ti", "Ti", "Ti", "Ti", "Ti", "Ti", "Ti", "Ti", "Ti"], "cartesian_positions_angstrom": [[-5.218, -2.8, -18.495], [-3.344, -0.616, -18.501], [-6.146, -0.048, -18.385], [-2.462, 4.248, -18.328], [-4.151, 1.92, -18.308], [-0.465, 6.43, -18.04], [-1.348, 1.684, -17.854], [-2.376, 5.855, -16.23], [-4.134, 3.685, -16.178], [-4.908, -1.166, -16.182], [-5.549, 1.457, -16.057], [-1.125, 3.566, -15.719], [-2.916, 0.876, -15.657], [-0.243, 0.457, -15.43], [-2.964, 3.055, -14.026], [-3.663, -1.997, -13.94], [-6.09, -1.337, -13.88], [-2.036, -0.172, -13.275], [-4.535, 0.728, -12.048], [-6.022, 3.041, -12.086], [-3.628, 4.778, -11.247], [0.032, -0.009, -9.392], [-4.284, -0.032, -9.358], [-2.169, 3.744, -9.249], [-6.452, -1.281, -8.453], [-2.098, 6.27, -8.402], [-4.359, 2.472, -8.404], [-6.519, -1.255, -5.757], [-2.173, 6.273, -5.757], [-4.346, 2.509, -5.757], [-4.346, 0.0, -4.877], [0.0, 0.0, -4.877], [-2.173, 3.764, -4.877], [-4.346, 0.0, -2.212], [0.0, 0.0, -2.212], [-2.173, 3.764, -2.212], [-6.519, -1.255, -1.332], [-2.173, 6.273, -1.332], [-4.346, 2.509, -1.332], [-6.519, -1.255, 1.332], [-2.173, 6.273, 1.332], [-4.346, 2.509, 1.332], [-4.346, 0.0, 2.212], [0.0, 0.0, 2.212], [-2.173, 3.764, 2.212], [-4.346, 0.0, 4.877], [0.0, 0.0, 4.877], [-2.173, 3.764, 4.877], [-6.519, -1.255, 5.757], [-2.173, 6.273, 5.757], [-4.346, 2.509, 5.757], [-6.672, -1.201, 8.375], [-2.254, 6.38, 8.398], [-4.361, 2.463, 8.562], [-4.52, -0.078, 9.435], [-2.306, 3.937, 9.4], [-0.02, 0.053, 9.04], [-4.316, -1.867, 11.492], [-0.958, 3.991, 11.674], [-1.23, 0.076, 12.48], [-3.758, 0.03, 13.128], [0.156, 5.583, 13.41], [-5.534, -2.783, 13.563], [-1.553, 2.408, 13.636], [-2.598, 5.073, 13.435], [-4.038, 2.658, 13.61], [-5.815, -0.46, 14.45], [-1.618, -0.189, 15.104], [-0.828, 4.839, 15.899], [-5.629, 3.351, 16.029], [-2.888, 3.358, 15.918], [-4.179, 1.009, 15.826], [-3.877, 5.886, 15.812], [-7.015, -1.753, 16.314], [-2.936, 1.509, 18.231], [-3.979, 4.239, 18.295], [-5.747, 1.944, 18.322], [-1.23, 3.6, 18.449], [-4.94, -0.669, 18.374], [-0.174, 0.827, 18.61], [-2.1, 6.41, 17.954], [-4.618, 0.883, 20.717], [-5.465, 3.533, 20.782], [-0.874, 5.302, 20.602], [-2.758, 3.033, 20.704], [-6.405, -1.229, 20.742], [-1.884, 0.348, 20.616], [-3.645, 5.722, 20.673], [-3.094, 1.474, 23.061], [-4.01, 4.211, 23.16], [-5.802, 1.884, 23.205], [-1.213, 3.588, 23.004], [-4.768, -0.665, 23.277], [-0.276, 0.844, 23.031], [-2.093, 6.194, 23.084]]}}, {"contact_face": "(0001)", "contact_strains_percent": [-1.3, -1.3], "area_angstrom2": 65.4, "formula": "Cd28Se36Ti49", "electron_barrier_eV": -0.44, "hole_barrier_eV": 1.86, "interface_energy_J_per_m2": -0.82, "rough_electron_barrier_at_the_opposite_face_eV": 0.1, "k_mesh": [4, 4, 1], "largest_force_eV_per_angstrom": 0.086, "relaxation_settled": true, "thickest_mixed_layer_angstrom": 1.1, "contact_atoms": 49, "contact_atoms_over_3.6_angstrom_from_the_semiconductors": 21, "structure_from_the_learned_potential": {"lattice_angstrom": [[8.692, 0.0, 0.0], [-4.346, 7.528, 0.0], [-0.36, 1.43, 40.0]], "species": ["Ti", "Ti", "Ti", "Ti", "Ti", "Ti", "Ti", "Ti", "Ti", "Se", "Se", "Se", "Ti", "Ti", "Ti", "Ti", "Ti", "Ti", "Se", "Se", "Se", "Cd", "Cd", "Cd", "Cd", "Se", "Se", "Se", "Se", "Cd", "Cd", "Cd", "Cd", "Se", "Se", "Se", "Se", "Cd", "Cd", "Cd", "Cd", "Se", "Se", "Se", "Se", "Cd", "Cd", "Cd", "Cd", "Se", "Se", "Se", "Se", "Cd", "Cd", "Cd", "Cd", "Se", "Se", "Se", "Se", "Cd", "Cd", "Cd", "Cd", "Se", "Se", "Se", "Se", "Cd", "Cd", "Cd", "Cd", "Se", "Se", "Se", "Se", "Ti", "Ti", "Ti", "Ti", "Ti", "Ti", "Ti", "Se", "Se", "Ti", "Ti", "Ti", "Ti", "Ti", "Ti", "Ti", "Ti", "Ti", "Ti", "Ti", "Ti", "Ti", "Ti", "Ti", "Ti", "Ti", "Ti", "Ti", "Ti", "Ti", "Ti", "Ti", "Ti", "Ti", "Ti", "Ti"], "cartesian_positions_angstrom": [[4.453, 6.299, -17.106], [1.719, 1.465, -17.03], [4.666, 1.431, -16.923], [3.3, 3.854, -16.846], [6.169, 3.886, -16.674], [1.603, 6.321, -16.714], [7.573, 1.292, -16.615], [0.283, 3.8, -16.647], [-1.379, 6.484, -16.527], [-3.443, 7.555, -15.061], [0.247, 7.532, -14.706], [1.996, 4.52, -14.691], [3.032, 2.097, -14.486], [6.047, 2.337, -14.37], [4.75, 5.024, -14.402], [2.824, 7.096, -14.275], [-0.482, 5.078, -14.209], [0.175, 2.302, -14.013], [4.388, 3.25, -12.654], [7.12, 1.167, -12.39], [1.88, 1.431, -12.271], [-1.88, 4.242, -11.92], [4.575, 6.573, -11.868], [-0.512, 6.82, -11.789], [1.077, 4.085, -11.698], [-2.126, 3.758, -9.322], [4.357, 0.065, -9.329], [2.116, 3.877, -9.29], [4.413, 7.417, -9.296], [2.173, 6.359, -8.379], [4.318, 2.59, -8.449], [-2.091, 6.254, -8.363], [0.034, 2.433, -8.421], [2.173, 6.273, -5.757], [4.346, 2.509, -5.757], [-2.173, 6.273, -5.757], [0.0, 2.509, -5.757], [0.0, 0.0, -4.877], [6.519, 3.764, -4.877], [0.0, 7.528, -4.877], [2.173, 3.764, -4.877], [0.0, 0.0, -2.212], [6.519, 3.764, -2.212], [0.0, 7.528, -2.212], [2.173, 3.764, -2.212], [2.173, 6.273, -1.332], [4.346, 2.509, -1.332], [-2.173, 6.273, -1.332], [0.0, 2.509, -1.332], [2.173, 6.273, 1.332], [4.346, 2.509, 1.332], [-2.173, 6.273, 1.332], [0.0, 2.509, 1.332], [0.0, 0.0, 2.212], [6.519, 3.764, 2.212], [0.0, 7.528, 2.212], [2.173, 3.764, 2.212], [0.0, 0.0, 4.877], [6.519, 3.764, 4.877], [0.0, 7.528, 4.877], [2.173, 3.764, 4.877], [2.173, 6.273, 5.757], [4.346, 2.509, 5.757], [-2.173, 6.273, 5.757], [0.0, 2.509, 5.757], [2.018, 6.34, 8.44], [4.434, 2.576, 8.463], [-2.251, 6.202, 8.449], [0.134, 2.44, 8.402], [-1.994, 3.703, 9.269], [8.608, -0.062, 9.236], [4.169, 0.08, 9.253], [2.213, 3.821, 9.238], [-0.967, 3.728, 11.869], [2.664, 4.194, 11.82], [3.12, 0.52, 11.799], [8.297, 0.136, 11.892], [3.298, 2.363, 13.56], [0.971, 4.116, 13.632], [-2.928, 7.315, 13.67], [-0.684, 1.944, 13.712], [2.749, 6.299, 13.606], [-0.166, 6.747, 13.649], [-1.748, 4.701, 13.955], [5.716, 1.06, 14.344], [4.541, 4.601, 14.193], [1.349, 1.526, 15.691], [2.767, 3.839, 15.95], [-0.268, 3.701, 16.087], [1.246, 6.19, 15.988], [3.952, 1.15, 16.219], [-1.554, 6.267, 16.184], [4.473, 6.269, 16.13], [5.694, 3.321, 16.122], [7.372, 0.999, 16.324], [2.756, 0.238, 18.613], [1.38, 2.784, 18.286], [-0.026, 0.197, 18.605], [-0.046, 5.345, 18.569], [-1.52, 2.753, 18.538], [5.624, 0.349, 18.454], [-2.935, 5.172, 18.447], [4.177, 2.838, 18.469], [2.832, 5.417, 18.31], [-2.918, 6.894, 20.972], [-0.046, 1.998, 20.778], [2.617, 6.942, 20.767], [-1.513, 4.381, 20.978], [5.77, 1.929, 20.922], [-0.188, 6.999, 21.037], [4.258, 4.573, 20.827], [2.797, 1.911, 20.884], [1.415, 4.476, 20.772]]}, "structure_relaxed_in_r2scan": {"lattice_angstrom": [[8.692, 0.0, 0.0], [-4.346, 7.528, 0.0], [-0.495, 1.432, 39.939]], "species": ["Ti", "Ti", "Ti", "Ti", "Ti", "Ti", "Ti", "Ti", "Ti", "Se", "Se", "Se", "Ti", "Ti", "Ti", "Ti", "Ti", "Ti", "Se", "Se", "Se", "Cd", "Cd", "Cd", "Cd", "Se", "Se", "Se", "Se", "Cd", "Cd", "Cd", "Cd", "Se", "Se", "Se", "Se", "Cd", "Cd", "Cd", "Cd", "Se", "Se", "Se", "Se", "Cd", "Cd", "Cd", "Cd", "Se", "Se", "Se", "Se", "Cd", "Cd", "Cd", "Cd", "Se", "Se", "Se", "Se", "Cd", "Cd", "Cd", "Cd", "Se", "Se", "Se", "Se", "Cd", "Cd", "Cd", "Cd", "Se", "Se", "Se", "Se", "Ti", "Ti", "Ti", "Ti", "Ti", "Ti", "Ti", "Se", "Se", "Ti", "Ti", "Ti", "Ti", "Ti", "Ti", "Ti", "Ti", "Ti", "Ti", "Ti", "Ti", "Ti", "Ti", "Ti", "Ti", "Ti", "Ti", "Ti", "Ti", "Ti", "Ti", "Ti", "Ti", "Ti", "Ti", "Ti"], "cartesian_positions_angstrom": [[4.458, 6.408, -17.17], [1.762, 1.554, -16.996], [4.649, 1.446, -16.969], [3.405, 3.921, -16.73], [6.285, 3.93, -16.486], [1.631, 6.348, -16.649], [7.557, 1.364, -16.588], [0.356, 3.861, -16.884], [-1.402, 6.539, -16.511], [-3.45, 7.62, -15.09], [0.257, 7.521, -14.713], [1.853, 4.438, -14.74], [3.005, 2.105, -14.446], [5.952, 2.259, -14.325], [5.027, 5.093, -14.392], [2.828, 7.065, -14.276], [-0.62, 5.036, -14.312], [0.078, 2.313, -14.012], [4.334, 3.354, -12.653], [7.06, 1.116, -12.346], [1.853, 1.47, -12.24], [-1.83, 4.126, -11.937], [4.65, 6.578, -11.885], [-0.625, 6.795, -11.868], [1.073, 4.141, -11.73], [-2.117, 3.736, -9.3], [4.33, 0.04, -9.358], [2.105, 3.858, -9.28], [4.4, 7.396, -9.278], [2.141, 6.349, -8.4], [4.31, 2.566, -8.496], [-2.1, 6.237, -8.376], [0.036, 2.402, -8.436], [2.173, 6.273, -5.757], [4.346, 2.509, -5.757], [-2.173, 6.273, -5.757], [0.0, 2.509, -5.757], [0.0, 0.0, -4.877], [6.519, 3.764, -4.877], [0.0, 7.528, -4.877], [2.173, 3.764, -4.877], [0.0, 0.0, -2.212], [6.519, 3.764, -2.212], [0.0, 7.528, -2.212], [2.173, 3.764, -2.212], [2.173, 6.273, -1.332], [4.346, 2.509, -1.332], [-2.173, 6.273, -1.332], [0.0, 2.509, -1.332], [2.173, 6.273, 1.332], [4.346, 2.509, 1.332], [-2.173, 6.273, 1.332], [0.0, 2.509, 1.332], [0.0, 0.0, 2.212], [6.519, 3.764, 2.212], [0.0, 7.528, 2.212], [2.173, 3.764, 2.212], [0.0, 0.0, 4.877], [6.519, 3.764, 4.877], [0.0, 7.528, 4.877], [2.173, 3.764, 4.877], [2.173, 6.273, 5.757], [4.346, 2.509, 5.757], [-2.173, 6.273, 5.757], [0.0, 2.509, 5.757], [2.055, 6.308, 8.448], [4.46, 2.54, 8.448], [-2.196, 6.177, 8.446], [0.216, 2.406, 8.364], [-1.956, 3.651, 9.223], [8.656, -0.085, 9.256], [4.223, 0.051, 9.329], [2.261, 3.803, 9.342], [-0.65, 3.462, 11.672], [2.943, 4.184, 11.885], [3.271, 0.56, 11.87], [8.356, 0.05, 11.915], [3.536, 2.46, 13.676], [1.089, 4.141, 13.641], [-2.842, 7.326, 13.652], [-0.585, 1.859, 13.788], [2.856, 6.191, 13.648], [-0.086, 6.731, 13.715], [-1.584, 4.533, 13.597], [5.785, 1.069, 14.43], [4.872, 5.036, 14.504], [1.402, 1.607, 15.668], [2.815, 3.99, 15.962], [-0.183, 3.8, 16.083], [1.224, 6.243, 16.117], [3.937, 1.069, 16.207], [-1.698, 6.042, 16.075], [4.34, 6.62, 16.39], [5.631, 3.297, 16.153], [7.384, 1.224, 16.488], [2.436, 0.228, 18.372], [1.208, 2.84, 18.216], [-0.284, 0.272, 18.929], [-0.224, 5.442, 18.59], [-1.633, 2.954, 18.466], [5.495, 0.397, 18.479], [-3.139, 5.214, 18.407], [4.019, 2.785, 18.557], [2.655, 5.395, 18.393], [-2.985, 6.836, 20.928], [-0.236, 2.209, 20.787], [2.34, 6.87, 20.857], [-1.788, 4.409, 20.919], [5.72, 1.913, 20.904], [-0.329, 7.206, 20.897], [4.108, 4.657, 20.85], [2.493, 1.853, 20.805], [1.36, 4.417, 20.698]]}}], "notes_on_the_results": {"notes": ["in cells 1 and 2 the two interfaces together are rich in the semiconductor's anions, as the search could choose among a face's endings and add atoms; a real contact with fewer to draw on could have another barrier", "at electron barriers under 0.16 eV the Fermi level is inside r²SCAN's own conduction band, whose electrons may hold the barrier up", "in 1 of its 2 cells the two crystals have mixed, so the interface isn't abrupt: the barrier there is that of the mixed layer found, and not of the contact's own crystal and face, and the interface energy includes the heat of that reaction, as far as this thin cell and short search let it go", "the search could add or remove atoms at the chemical potentials given, as if from a reservoir, and the interface energy includes what that gained; had the two crystals been their only source, with pure elements left over, the same cells would give −0.16 J/m², or less if those elements reacted in turn", "the calculated gap is 0.2 to 0.4 eV narrower than the measured one"]}, "run_times": ["structure search with the learned potential PET-MAD, 2 runs (95 to 113 atoms): 406 to 472 s each on 16 vCPUs (Intel Xeon).", "r²SCAN relaxation in our DFT code, 2 runs (95 to 113 atoms): 131 to 365 s each on 16 vCPUs (AMD EPYC).", "r²SCAN single point in our DFT code (95 atoms): 582 s on 16 vCPUs (AMD EPYC).", "r²SCAN single point in our DFT code (113 atoms): 264 s on 16 vCPUs (AMD EPYC)."]}